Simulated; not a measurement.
{"formula": "PaNF", "space_group": "R-3m", "property": "electric field gradients and quadrupole couplings", "method": {"name": "r²SCAN", "program": "dft", "known_error": "In our tests on 74 crystals, none a known magnet or with a U, 83 quadrupole couplings lay typically 10% from the measured ones, but small ones can be far off, and in four salts with nearly degenerate d orbitals Fe's Mössbauer splittings were mostly 1.6 to 3 times too large."}, "notes": ["The gradients are for atoms at rest. Vzz is the tensor's principal value of largest size. A coupling is the size of eQVzz/h, for the isotope's tabulated quadrupole moment Q (Stone, IAEA, INDC(NDS)-0833, 2021).", "Spin–orbit coupling is left out, which can move the gradients at and beside Pa. In our tests it moved some heavy elements' by next to nothing, and Bi's in Bi₂Se₃ by over half.", "The gradients are those of the magnetic state, whose order, uneven filling of the orbitals or slight distortion can give a site a gradient or an asymmetry that the structure's symmetry forbids. Where it makes a site's atoms differ, the largest is given. An NQR line leaves out the hyperfine field of that order, which would split it.", "The remaining notes are on the crystal's structure and ground state.", "Few compounds of Pa have been made, so a missing competing phase is likelier than usual.", "A partly filled 5f shell has several states in r²SCAN, and a calculation can end in one that is up to 0.1 eV per atom above the lowest, with another gap and another ranking of the magnetic orders.", "r²SCAN puts the filled 5f levels of protactinium too high and the empty ones too low, so the real gap may be much wider than r²SCAN's, as it was by 1.5 to 2 eV in our tests of three dioxides.", "The ground state's two gaps alone don't show whether spin–orbit coupling has inverted the bands.", "With spin–orbit coupling a gap in r²SCAN is usually too narrow, unless the bands are inverted, so it needn't be nearer the real one than the gap without.", "r²SCAN can choose the wrong magnetic order, or give one to a crystal that really has none."], "caution": "The crystal's structure or ground state is in some doubt; see the notes after the results.", "structure": {"cell": {"a": 3.889, "c": 19.961}, "sites": [["Pa", "6c", 0, 0, 0.2361], ["N", "6c", 0, 0, 0.123], ["F", "6c", 0, 0, 0.3653]], "relaxed_in": "r²SCAN", "starting_structure": "a calculated one from the Open Quantum Materials Database"}, "values": {"sites": {"Pa": {"Vzz_1e21_V_per_m2": null}, "N": {"Vzz_1e21_V_per_m2": -0.124, "asymmetry": 0.0, "Vzz_axis": "along c (towards a neighbouring Pa)", "isotope": "14N", "quadrupole_coupling_size_MHz": 0.061, "highest_NQR_line_MHz": 0.046}, "F": {"Vzz_1e21_V_per_m2": 1.24, "asymmetry": 0.0}}}, "ground_state": {"method": "r²SCAN", "program": "dft", "energy_above_hull_meV_per_atom": 4, "magnetic_order": "antiferromagnetic"}, "notes_on_the_results": {"notes": ["In 10²¹ V/m², Vzz comes out as +12.4 (asymmetry 0.00) at Pa. That isn't given as a value, since the f shell may be partly filled, and this calculation can't be relied on for which of its orbitals are filled.", "By Löwdin's projections, N's p orbital along the axis of Vzz holds 1.34 electrons, and the two across it 1.32 each on average. These counts move charge from anions to cations, so they compare only between sites with like neighbours, and to about 0.03 electron. In our tests an imbalance of under 0.2 electron followed the gradient poorly.", "The remaining notes are on the crystal's structure and ground state.", "The ground state's moments on protactinium are the spins alone, without the orbital moments that spin–orbit coupling brings. The real moments on protactinium, and their order, may be quite different, or they may vanish."]}, "run_times": {"this_property": ["r²SCAN single point with electric field gradients (6 atoms, 500 k-points, spin-polarised): 65 s on 4 vCPUs (Intel Xeon).", "r²SCAN single point (6 atoms, 500 k-points, spin-polarised): 90 s on 4 vCPUs (Intel Xeon).", "Together these used 10 vCPU-minutes."]}}